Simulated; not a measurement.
{"formula": "Ba2NCl", "space_group": "R3m", "property": "spin–orbit splittings at the band edges", "method": {"name": "r²SCAN with spin–orbit coupling", "program": "dft", "known_error": "In our tests on 11 semiconductors with no atom heavier than tellurium, r²SCAN's split-off energies were typically 5% under the measured ones (in Carrier and Wei, arXiv:cond-mat/0403409), while its gaps are usually too narrow, and its spin splittings have had only one test against measurement (Sakano et al., arXiv:1205.3005)."}, "notes": ["The bands, and so the gap, were made self-consistent with spin–orbit coupling, with no atom moved.", "Coordinates of k are in the reciprocal axes of the conventional cell.", "The remaining notes are on the crystal's structure and ground state.", "The gap in r²SCAN+rVV10 is typically 20 to 30% too narrow, by our tests."], "values": {"r²SCAN_gap_without_the_coupling_eV": 1.62, "r²SCAN_gap_with_the_coupling_eV": 1.6, "valence_top_at": "near k = (0.08, 0.46, 1)", "conduction_bottom_at": "zone-boundary point k = (0, 0.5, 1)", "valence_spin_splitting_meV": 20, "valence_spin_splitting_coefficient_α_eV_Å": 0.1, "conduction_spin_splitting_meV": 0, "conduction_spin_splitting_coefficient_α_eV_Å": "under 0.05"}, "structure": {"cell": {"a": 4.024, "c": 23.001}, "sites": [["Ba", "3a", 0, 0, 0], ["Ba", "3a", 0, 0, 0.2039], ["N", "3a", 0, 0, 0.6014], ["Cl", "3a", 0, 0, 0.7682]], "relaxed_in": "r²SCAN+rVV10", "starting_structure": "a calculated one from the Alexandria database"}, "ground_state": {"method": "r²SCAN+rVV10", "program": "dft", "energy_above_hull_meV_per_atom": 0, "magnetic_order": "none"}, "notes_on_the_results": {"notes": ["Without the coupling, neither edge is a threefold level that lies clear of the other bands, so no split-off energy is given.", "Spins at the valence edge: the band's two branches lie 20 meV apart. The edge lies 0.130 Å⁻¹ from the zone-boundary point k = (0, 0.5, 1), where time reversal makes them meet, and 7.7 meV higher than the band there. Near that point they part by 2αk, with a linear coefficient α of 0.10 eV Å roughly across [2 3 −1] and next to nothing along it. The spins mix Rashba's pattern with Dresselhaus's. Their component along any one axis makes up at most 64% of their squared length, with each direction of k weighted by its splitting squared. The points that are equivalent to it, or nearly, have other axes, and over them all the share is 41%. Rashba's pattern makes up 62% of the spins' squared length, with the same weights.", "Spins at the conduction edge: the band's two branches lie within 1 meV of each other. Near the zone-boundary point k = (0, 0.5, 1) they have no splitting that is linear in k, or one with a coefficient under 0.05 eV Å. The fit gives about 0.022, which is too small to be resolved here."]}, "run_times": {"this_property": ["r²SCAN single point, 2 runs (4 atoms): 9 s (432 k-points) and 12 s (100 k-points) on 4 vCPUs (Intel Xeon).", "r²SCAN single point with band energies, 2 runs (4 atoms, 100 k-points): 5 s (bands at 5 k-points) and 23 s (bands at 68 k-points) on 4 vCPUs (Intel Xeon).", "r²SCAN+SOC single point with band energies (4 atoms, 100 k-points, with a search for the band edges over many further k-points): 13 s on 16 vCPUs (Intel Xeon).", "Together these used 6.7 vCPU-minutes."]}}